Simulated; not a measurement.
{"formula": "SnBiAsS", "space_group": "Pmm2", "property": "relaxed structure and formation energy", "method": {"name": "r²SCAN+rVV10", "program": "dft"}, "notes": ["A learned potential took the relaxation's first steps, and DFT finished it. No distortion of lower symmetry was looked for, except any that an order of spins or orbitals brings, so the crystal may be unstable against one.", "The values with spin–orbit coupling rest on a further run, with no atom moved. All the others leave it out. In our tests on four compounds of Pb, formation energies lay 0.12 eV per atom below measured enthalpies on average without the coupling, and 0.03 below with it.", "The hull is built from a list of measured and predicted phases of these elements, in the same method. Most of those were relaxed by a learned potential and then loosely by DFT, which in a few left the potential's cell as it was.", "Without spin–orbit coupling, which lowers free atoms of Tl, Pb, Bi and Po, the cohesive energy is too high.", "The states at the Fermi level are averaged over about 0.1 eV.", "Our list of phases has no other structure of this formula, so none was compared."], "structure": {"cell": {"a": 4.09, "b": 5.862, "c": 4.353}, "sites": [["Sn", "1a", 0, 0, 0], ["Bi", "1d", 0.5, 0.5, 0.4945], ["As", "1b", 0, 0.5, 0.0665], ["S", "1c", 0.5, 0, 0.5892]], "relaxed_in": "r²SCAN+rVV10", "before_relaxation": {"source": "a calculated one from the Alexandria database", "space_group": "Pmm2", "cell": {"a": 4.149, "b": 5.944, "c": 4.388}, "sites": [["Sn", "1a", 0, 0, 0], ["Bi", "1d", 0.5, 0.5, 0.4927], ["As", "1b", 0, 0.5, 0.0668], ["S", "1c", 0.5, 0, 0.5877]]}}, "values": {"formation_energy_eV_per_atom": -0.209, "energy_above_hull_meV_per_atom": 75, "cohesive_energy_eV_per_atom": 3.25, "band_gap_eV": 0.0, "states_at_fermi_level_per_eV_per_atom": 0.06, "unenhanced_sommerfeld_coefficient_mJ_per_K2_per_mol_of_atoms": 0.15, "density_g_per_cm3": 6.92, "volume_Å3_per_atom": 26.09, "magnetic_order": "none", "formation_energy_with_spin_orbit_eV_per_atom": -0.173, "band_gap_with_spin_orbit_eV": 0.0, "states_at_fermi_level_with_spin_orbit_per_eV_per_atom": 0.09, "dimensions_of_bonding": 3, "is_polar": true, "nearest_neighbours_Å": {"Sn–S": 2.72, "Bi–As": 2.77}, "neighbours": {"Sn": "4 S (2 at 2.72 and 2 at 3.28 Å) and 2 As at 2.95 Å", "Bi": "4 As (2 at 2.77 and 2 at 3.22 Å) and 2 S at 2.96 Å", "As": "4 Bi (2 at 2.77 and 2 at 3.22 Å) and 2 Sn at 2.95 Å", "S": "4 Sn (2 at 2.72 and 2 at 3.28 Å) and 2 Bi at 2.96 Å"}, "lowest_mixture_of_other_formulas": [{"formula": "BiAs", "space_group": "R3m", "share_of_atoms": 0.5, "formation_energy_eV_per_atom": -0.046, "structure_is_by_analogy": true}, {"formula": "SnS", "space_group": "Pnma", "share_of_atoms": 0.5, "formation_energy_eV_per_atom": -0.522, "structure_is_from": "the Materials Project"}], "energy_above_that_mixture_meV_per_atom": 75}, "notes_on_the_results": {"notes": ["Through its 2 As and 4 S, Sn shares edges with 4 Sn and 8 Bi, and corners with 6 Sn (Sn–As/S–Sn 169 to 170°). Through its 4 As and 2 S, Bi shares edges with 8 Sn and 4 Bi, and corners with 6 Bi (Bi–S/As–Bi 164 to 172°).", "The formation energy is relative to grey Sn, rhombohedral Bi, grey As and orthorhombic S₈.", "No moments survive from a start with parallel spins.", "It has no gap, as the valence and conduction bands overlap, by at least 0.55 eV.", "With spin–orbit coupling it has no gap, as the valence and conduction bands overlap by at least 0.52 eV. Without it there is none, as they overlap by at least 0.55 eV. The two overlaps come from different k-points, so a change in them needn't all be the coupling's."], "on_the_method": {"known_error": "On compounds with a large volume per atom in our tests, it missed measured formation enthalpies by 0.06 eV per atom and volumes by 1.7% on average. Its competing phases and elements may have used any of our builds. Put on one zero, their energies agreed within 0.13 meV per atom in nine of ten, but about one magnetic run in fifty ended in another state."}}, "run_times": {"relaxation_and_ground_state": ["The learned potential PET-MAD, first guess at the structure, which DFT may not use (4 atoms): 9 s on 4 vCPUs (Intel Xeon).", "r²SCAN+rVV10 single point, 3 runs (4 atoms): from 12 s (320 k-points, light settings) to 19 s (320 k-points, spin-polarised, light settings) on 4 vCPUs (Intel Xeon), summing to 44 s.", "r²SCAN+rVV10 relaxation, 2 runs (4 atoms, 6 steps): 23 s (180 k-points) and 27 s (392 k-points) on 4 vCPUs (Intel Xeon).", "r²SCAN+rVV10 relaxation (4 atoms, 1,936 k-points, 8 steps): 52 s on 16 vCPUs (Intel Xeon).", "r²SCAN+rVV10 single point with band energies, 2 runs (4 atoms, 420 k-points): 11 s (bands at 354 k-points) and 17 s (bands at 1,138 k-points) on 16 vCPUs (Intel Xeon).", "r²SCAN+rVV10 single point with band energies, 2 runs (4 atoms, 420 k-points): 13 s (bands at 27 k-points) and 25 s (bands at 32 k-points) on 4 vCPUs (Intel Xeon).", "r²SCAN+rVV10 single point with density of states (4 atoms, 1,372 k-points): 17 s on 16 vCPUs (Intel Xeon).", "r²SCAN+rVV10+SOC single point with density of states (4 atoms, 1,372 k-points): 29 s on 16 vCPUs (Intel Xeon).", "r²SCAN+rVV10+SOC single point with band energies (4 atoms, 1,372 k-points, bands at 15 k-points): 13 s on 16 vCPUs (AMD EPYC).", "Together these used 46 vCPU-minutes."]}}